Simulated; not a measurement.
{"formula": "ScHf2Zr", "space_group": "Imm2", "property": "electric field gradients and quadrupole couplings", "method": {"name": "r²SCAN", "program": "dft", "known_error": "In our tests on 74 crystals, 83 quadrupole couplings of various elements lay typically 10% from the measured ones, and within 25% four times in five, though small ones can be far off."}, "notes": ["The gradients are for atoms at rest. Vzz is the tensor's principal value of largest size. A coupling is the size of eQVzz/h, for the isotope's tabulated quadrupole moment Q (Stone, IAEA, INDC(NDS)-0833, 2021).", "Spin–orbit coupling is left out, which can move the gradients at and beside Hf. In our tests it moved some heavy elements' by next to nothing, and Bi's in Bi₂Se₃ by over half."], "caution": "Some of these results are doubtful; see the notes after them.", "values": {"sites": {"Sc": {"Vzz_1e21_V_per_m2": -1.45, "asymmetry": 0.86, "Vzz_axis": "along c", "isotope": "45Sc", "quadrupole_coupling_size_MHz": 7.71, "highest_NQR_line_MHz": 1.52}, "Hf": {"Vzz_1e21_V_per_m2": 17.2, "asymmetry": 0.03, "isotope": "177Hf", "quadrupole_coupling_size_MHz": 1403, "highest_NQR_line_MHz": 301}, "Zr": {"Vzz_1e21_V_per_m2": -3.98, "asymmetry": 0.64, "isotope": "91Zr", "quadrupole_coupling_size_MHz": 16.9, "highest_NQR_line_MHz": 4.76}}}, "structure": {"cell": {"a": 3.231, "b": 10.14, "c": 5.607}, "sites": [["Sc", "2a", 0, 0, 0], ["Hf", "4d", 0, 0.2506, 0.3294], ["Zr", "2b", 0, 0.5, 0.9953]], "relaxed_in": "r²SCAN", "starting_structure": "a calculated one from the Alexandria database"}, "ground_state": {"method": "r²SCAN", "program": "dft", "energy_above_hull_meV_per_atom": 17, "magnetic_order": "none"}, "notes_on_the_results": {"notes": ["At Hf and Zr, a coarser mesh of k-points may change the gradient by up to a quarter, or by 0.04 × 10²¹ V/m² where it is small.", "Where the asymmetry is near 1, Vzz's sign and axis say little."]}, "run_times": {"this_property": ["r²SCAN single point with electric field gradients, 2 runs (4 atoms): 25 s (4,320 k-points) and 61 s (12,288 k-points) on 16 vCPUs (AMD EPYC)."]}}